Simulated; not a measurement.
{"formula": "BN", "crystal": "cubic BN", "space_group": "F-43m", "property": "how much a point defect lowers the lattice thermal conductivity", "of": {"defect": "Mg between the atoms", "charge": 0, "unpaired_electrons": 0, "masses_amu": {"Mg": 24.3}, "1e20_per_cm3_as_percent_of_the_atoms": 0.059}, "series": ["Defects between the atoms in cubic BN, at a charge of 0, as scatterers of heat", "Mg between the atoms in cubic BN, at each charge, as a scatterer of heat", "Mg between the atoms in different crystals, at a charge of 0, as a scatterer of heat"], "method": {"programs": "VASP 6.6.1 for the forces, phono3py 4.13 for three-phonon scattering and the Boltzmann equation, FourPhonon 1.3 for four-phonon scattering, and our own scripts for the sum over the three lowest branches, isotope scattering (by Tamura's formula), relaxations, force constants and T-matrix", "steps": ["The defect's spin and starting structure were taken from a separate search of ours in VASP, among several structures. ", "It was relaxed in r²SCAN in supercells of 64 and 216 sites, and from r²SCAN's structure in HSE06 and in PBEsol in 64, each at that method's own lattice constants. Since one k-point can distort a defect in the small supercell, r²SCAN relaxed it there with 4 symmetric ones, and the force that one alone then leaves was taken out of the other two methods' relaxations. Its distances and stretching constants are given for the large supercell in r²SCAN, and for the small one in the other two.", "In each of those, force constants were calculated for the guest and its first neighbours, and for any far-moved or spin-bearing atoms and their neighbours, by moves of ±0.02 Å, with symmetry used for equivalent atoms. In r²SCAN's small supercell that was done for the nearest 15 atoms, out to about the second neighbours, and every method takes the outer ones' part from there. HSE06 and PBEsol take the change from the small supercell to the large one from r²SCAN. Further out, to about 7 Å, the change in the force constants comes from the defect's strain and the pure crystal's third-order constants.", "Each phonon's rate of scattering is the T-matrix's, which holds to all orders for one defect in an endless crystal (after Mingo and others, 2010). It's averaged over the defect's orientations, multiplied by the concentration, and added to the phonon's other rates. A rate that is given for a frequency is a weighted mean over the phonons within about 12% of it, each scaled to it as the fourth power (or within about 20% and as the square, for the pure crystal's). So near a sharp resonance it can be far from the rate at that very frequency. Mass and bonds interfere, so their separate parts don't add up to the whole. A resonance here is a frequency at which one scattering channel's phase shift rises through an odd multiple of π/2, where that channel scatters as strongly as it can. It may be sharp or very broad, and is counted only if the shift goes on by at least 0.1π before it falls back. The shifts are found with the crystal's spectrum smoothed over about 0.2% of its highest frequency, so a resonance that needs a sharper feature of that spectrum, such as a flat band's edge, isn't counted. In 200 tests on coarser grids of frequencies and wavevectors, 96% gave the same result within 3%. In the others the lowest resonance moved by up to 60%, or was found on only one grid.", "The pure crystal was relaxed in each method, at 0 K and with no thermal expansion. HSE06's was relaxed in r²SCAN with the hybrid's change in the forces and stress added, as found in a supercell of 64 atoms.", "Its harmonic force constants come from moving each atom by ±0.02 Å, in r²SCAN in a supercell of 216 atoms. HSE06's and PBEsol's are those, plus the method's own difference from r²SCAN in 64 atoms. Each supercell has one k-point, away from Γ, and a cutoff of 420 eV. The dipoles' long-range part has VASP's Born charges in PBEsol, and the electronic permittivity in r²SCAN from our DFT code. It's multiplied by 0.97 in HSE06 and 0.83 in PBEsol, as fitted to their distant force constants.", "Its third- and fourth-order constants were fitted to the forces in small, randomly shaken supercells, in r²SCAN and in PBEsol. HSE06 has no fit of its own. It takes r²SCAN's, with the third order multiplied by 1.06, the ratio of the two methods' cubic forces in one shaken supercell.", "The conductivity is the lattice's alone, with three-phonon, four-phonon and natural isotope scattering, and is a mean over directions unless one is named. Relaxation times were summed over a mesh of 29,791 wavevectors, except in the three lowest branches, which our own script summed over 6,000 distinct ones that crowd towards Γ. There the three- and four-phonon rates are interpolated, with the three-phonon ones near Γ calculated on meshes two and four times as fine. For longer waves than were calculated, both are taken to fall as the square of the frequency. What the full solution of the Boltzmann equation adds to the relaxation times' result was taken from a mesh of 9,261 wavevectors, and the tunnelling between branches was added."], "known_error": "This method missed our pass mark against measurements at 300 K. For 11 impurities that give few free carriers, r²SCAN's added thermal resistivity is typically off by a factor of 1.6, either way, where the mark was 1.5. The worst three are off by 2.5 to 3, and the conductivity itself typically by 22%. Of 21 pairs of their samples that differ clearly, 15 are in the right order. A twelfth impurity gave no result. No interstitial is in that check. The change in the force constants is cut off beyond the nearest atoms, in every method alike. Against r²SCAN's own forces for a frozen sound wave, on ten dopants, that put the bonds' part of the scattering off by about 10% in the middle of the acoustic band, and by a typical factor of 1.5 (2.7 at worst) at the lowest frequencies tested, either way. Against published calculations of 12 defects, r²SCAN's added resistivity is within 40% for nine. For three shallow dopants it's about two to four times smaller than theirs, which we haven't explained."}, "structure": {"host": {"sites_in_r²SCAN": [["B", "4a", 0.0, 0.0, 0.0], ["N", "4c", 0.25, 0.25, 0.25]], "starting_structure": "a measured one from the Crystallography Open Database"}, "the_guest's_place_in_r²SCAN_as_fractions_of_the_cell": [0.339, 0.218, 0.718], "nearby_atoms_in_r²SCAN_in_Å_from_the_guest_with_x_along_a_and_y_in_the_plane_of_a_and_b": [["Mg", 0.0, 0.0, 0.0], ["N", 1.72, 0.31, 0.31], ["B", 0.8, 1.18, 1.18], ["N", -0.4, -1.82, 0.11], ["N", -0.4, 0.1, -1.82], ["B", 0.24, -1.33, -1.33], ["B", -1.34, -0.89, 1.09], ["B", -1.34, 1.09, -0.89], ["N", -0.3, 0.12, 1.96], ["N", -0.3, 1.96, 0.12], ["N", -2.14, 0.1, 0.1], ["B", 2.45, -0.75, 1.06], ["B", 2.45, 1.06, -0.75]]}, "notes": {"on all the methods": ["These values are for this defect alone, spread at random, with no clusters or precipitates. The higher concentrations may be far more than the crystal can dissolve.", "Spin–orbit coupling is left out.", "In r²SCAN, the added resistivity at 1e20 per cm³ changes by 2.1% without the finest mesh of wavevectors, by relaxation times, and by 0.31% if the second neighbours' own force constants come from the strain alone.", "In the small supercell, one k-point leaves a force of up to 0.14 eV/Å in r²SCAN on the structure that was relaxed with several. So the defect feels its periodic images strongly there, and the other methods' differences from r²SCAN are less sure.", "The pure crystal's own force constants and scattering rates were calculated once beforehand, in 86 core-hours, which the runs below leave out."]}, "run_times": ["r²SCAN relaxation in VASP (65 atoms): 284 s on 32 vCPUs (AMD EPYC).", "r²SCAN relaxation in VASP, 2 runs (65 to 217 atoms): 40 to 1,192 s each on 16 vCPUs (AMD EPYC, Intel Xeon).", "r²SCAN force constants in VASP, 6 runs (65 to 217 atoms): 1,094 to 2,684 s each on 16 vCPUs (AMD EPYC, Intel Xeon).", "the change in the force constants, and the supercell's stability, 4 runs: 2 to 3 s each on 4 vCPUs (AMD EPYC, Intel Xeon).", "the T-matrix, and the Boltzmann equation in phono3py, 3 runs: 210 to 265 s each on 16 vCPUs (AMD EPYC, Intel Xeon).", "the scattering's phase shifts, for any resonances, 3 runs: 69 to 92 s each on 16 vCPUs (AMD EPYC).", "HSE06 relaxation in VASP (65 atoms): 208 s on 16 vCPUs (AMD EPYC).", "HSE06 force constants in VASP (65 atoms): 1,740 s on 16 vCPUs (Intel Xeon).", "PBEsol relaxation in VASP (65 atoms): 54 s on 16 vCPUs (AMD EPYC).", "PBEsol force constants in VASP (65 atoms): 442 s on 16 vCPUs (AMD EPYC)."]}